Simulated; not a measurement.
{"formula": "Li3VO4", "space_group": "Pnma", "property": "elastic stiffness", "method": {"name": "r²SCAN, from the stresses under strains of about 1% with the atoms relaxed, at 0 K", "program": "dft", "known_error": "In our tests of r²SCAN on semiconductors and insulators without moments, the bulk modulus was typically 6% from the measured one (167 crystals), and the shear modulus 4%, mostly too high (57)."}, "notes": ["The constants are the independent ones, in Voigt's notation, with x along a and y in the plane of a and b.", "The first three moduli are a polycrystal's, as Hill's means of Reuss's and Voigt's bounds, and they give the sound speeds and the Debye temperature. The hydrostatic bulk modulus is a single crystal's, in the limit of zero pressure. The minimum conductivity is Cahill's estimate of what vibrations alone would carry in the same solid fully disordered, at high temperature, and isn't the crystal's.", "An elastically stable crystal can still have unstable vibrations.", "The remaining notes are on the crystal's structure and ground state.", "In a chromate or an alkali metal's vanadate, the gap in r²SCAN can be too wide, as four were by 15 to 23% in our tests."], "structure": {"cell": {"a": 10.795, "b": 6.294, "c": 5.052}, "sites": [["Li", "4c", 0.079, 0.25, 0.1931], ["Li", "8d", 0.1665, 0.5042, 0.812], ["V", "4c", 0.4141, 0.25, 0.8169], ["O", "4c", 0.0635, 0.25, 0.7942], ["O", "4c", 0.4137, 0.25, 0.157], ["O", "8d", 0.1616, 0.5275, 0.2073]], "relaxed_in": "r²SCAN", "starting_structure": "a calculated one from the Materials Project"}, "values": {"bulk_modulus_GPa": 67.1, "shear_modulus_GPa": 33.9, "young_modulus_GPa": 87.0, "poisson_ratio": 0.28, "elastically_stable": true, "elastic_constants_GPa": {"C11": 114, "C12": 60.2, "C13": 43.3, "C22": 119, "C23": 45.9, "C33": 84.9, "C44": 45.9, "C55": 37.5, "C66": 33.4}, "density_g_per_cm3": 2.63, "hydrostatic_bulk_modulus_GPa": 65.6, "bulk_modulus_bounds_GPa": [65.6, 68.6], "shear_modulus_bounds_GPa": [33.1, 34.6], "universal_anisotropy_index": 0.28, "bulk_over_shear_modulus": 1.98, "young_moduli_along_x_y_z_GPa": [77.9, 79.7, 62.4], "linear_compressibilities_along_x_y_z_per_TPa": [3.99, 3.31, 7.95], "longitudinal_sound_speed_km_per_s": 6.54, "transverse_sound_speed_km_per_s": 3.59, "mean_sound_speed_km_per_s": 4.0, "debye_temperature_K": 540, "minimum_lattice_thermal_conductivity_W_per_m_K": 1.6}, "ground_state": {"method": "r²SCAN", "program": "dft", "energy_above_hull_meV_per_atom": 5, "magnetic_order": "none"}, "notes_on_the_results": {"notes": ["The remaining notes are on the crystal's structure and ground state.", "The crystal lies 5 meV per atom above another structure of this formula, a measured one (COD 1528868) in space group Pmn2_1."]}, "run_times": {"this_property": ["r²SCAN relaxation in a fixed cell for the elastic constants, 7 runs (32 atoms, 60 k-points): from 13 s (2 steps) to 23 s (5 steps) on 16 vCPUs (AMD EPYC), summing to 1.9 min."]}}